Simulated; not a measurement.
{"formula": "Nb2Fe3Ge", "space_group": "P6_3/mmc", "property": "plasma frequency and Fermi velocity", "method": {"name": "r²SCAN", "program": "The DFT code and BoltzTraP2 26.3.1", "known_error": "In our tests on 28 metals, its plasma frequencies missed the measured ones by 13% in the median and were mostly too high, most of all in the magnets Fe and FeSn, at 1.7 and 2.6 times the measured."}, "notes": ["BoltzTraP2 interpolated the bands from 675 irreducible k-points. The sums over the Fermi surface are at 300 K, without spin–orbit coupling. The plasma frequency is Drude's, unscreened. All electrons are taken to have one mean free path λ, which isn't calculated. Correlations that make electrons heavier are left out.", "These are the figures of the magnetic order that is given, and can change much with that order.", "The remaining notes are on the crystal's structure and ground state.", "r²SCAN puts the magnetic metals Cr, Fe and Co too low in energy beside many of their compounds, so one that has been made can seem unstable, most of all where that element is among its competing phases.", "r²SCAN can give a metal moments that are too large, or that the real one lacks, and can choose the wrong order."], "values": {"plasma_frequency_eV": 1.86, "rms_fermi_velocity_1e5_m_per_s": 1.58, "resistivity_times_mean_free_path_1e-16_ohm_m2": 24.8, "lowest_plasma_frequency_eV": 1.82, "highest_plasma_frequency_eV": 1.87, "resistivity_times_mean_free_path_along_best_axis_1e-16_ohm_m2": 23.6, "resistivity_times_mean_free_path_along_worst_axis_1e-16_ohm_m2": 25.4}, "structure": {"cell": {"a": 4.856, "c": 8.151}, "sites": [["Nb", "4f", "1/3", "2/3", 0.0634], ["Fe", "6h", 0.8286, 0.6572, 0.25], ["Ge", "2a", 0, 0, 0]], "relaxed_in": "r²SCAN", "starting_structure": "a calculated one from the Open Quantum Materials Database"}, "ground_state": {"method": "r²SCAN", "program": "dft", "energy_above_hull_meV_per_atom": 19, "magnetic_order": "antiferromagnetic"}, "notes_on_the_results": {"notes": ["The plasma frequency is 1.87 eV in the ab plane and 1.82 along c, with a root mean square of 1.86. On their own k-mesh, these sums have 0.73 states per eV and atom at the Fermi level.", "The resistivity times λ is 25.4 × 10⁻¹⁶ Ω m² in the ab plane and 23.6 along c, with a harmonic mean of 24.8."]}, "run_times": {"this_property": ["r²SCAN single point with band energies, 8 runs (12 atoms, 600 k-points, spin-polarised): from 27 s (bands at 56 k-points) to 66 s (bands at 320 k-points) on 16 vCPUs (AMD EPYC), summing to 6.2 min.", "BoltzTraP2, band interpolation and Boltzmann transport, 4 runs (12 atoms): from 5 s (12 bands, 56 irreducible k-points) to 8 s (14 bands, 675 irreducible k-points) on 4 vCPUs (AMD EPYC), summing to 25 s.", "Together these used 1.7 vCPU-hours."]}}